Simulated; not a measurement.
{"formula": "Ce2RuZn4", "space_group": "P4/nmm", "property": "Bader charges", "method": {"name": "r²SCAN, with Bader's analysis of the density", "program": "our DFT code", "known_error": "In our tests on over 100 crystals, our DFT code's and VASP's mean charges of an element differed by 0.01 e in the median, and by about 0.3 e at most, in perchlorates, where our DFT code's match a calculation with all the electrons."}, "notes": ["Sites are numbered by element in the order of the structure's list, and are given only where an element's atoms differ by 0.05 e or more.", "A Bader charge is not an oxidation state: in a salt it's usually smaller, and in an alloy it also counts how the atoms share the space.", "Our own script averages the atoms' charges, and gives any maximum of the density on a bond between two like atoms of a non-metal or metalloid to those atoms.", "Electrons between the atoms, as in an electride, count as an atom's unless the density has a maximum there.", "The remaining notes are on the crystal's structure and ground state.", "r²SCAN leaves the 4f electron of trivalent Ce at the Fermi level, which can make an insulator a metal. A partly filled 4f shell has several states in r²SCAN, and a calculation can end in one that is up to 0.1 eV per atom above the lowest.", "r²SCAN can give a metal moments that are too large, or that the real one lacks, and can choose the wrong order."], "caution": "The crystal's structure or ground state is in some doubt; see the notes after the results.", "values": {"mean_charges_e": {"Ce": 1.23, "Ru": -0.85, "Zn": -0.4}, "charges_of_unlike_sites_e": {"Ce1": 1.12, "Ce2": 1.34}, "mean_basin_volumes_Å3": {"Ce": 20.9, "Ru": 20.7, "Zn": 17.3}}, "structure": {"origin_choice": 2, "cell": {"a": 7.143, "c": 5.164}, "sites": [["Ce", "2a", 0.75, 0.25, 0], ["Ce", "2c", 0.25, 0.25, 0.2166], ["Ru", "2b", 0.75, 0.25, 0.5], ["Zn", "8j", 0.0665, 0.0665, 0.7047]], "relaxed_in": "r²SCAN", "starting_structure": "a calculated one from the Materials Project"}, "ground_state": {"method": "r²SCAN", "program": "our DFT code", "energy_above_hull_meV_per_atom": 0, "magnetic_order": "antiferromagnetic", "kind_of_order_is_decided_in_this_method": false}, "notes_on_the_results": {"notes": ["The remaining notes are on the crystal's structure and ground state.", "The magnetic order is undecided, since the states that were compared may fill their orbitals differently."]}, "run_times": {"this_property": ["Our DFT code, r²SCAN single point with Bader charges (28 atoms, 192 k-points, spin-polarised): 9.5 min on 16 vCPUs (AMD EPYC)."]}}